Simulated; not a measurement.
{"formula": "Li4V2(HPO4)3(PO4)", "space_group": "P1", "property": "electric field gradients and quadrupole couplings", "method": {"name": "r²SCAN+U (U = 1 eV on V)", "program": "dft", "known_error": "In our tests on 74 crystals, none a known magnet or with a U, 83 quadrupole couplings lay typically 10% from the measured ones, but small ones can be far off, and in four salts with nearly degenerate d orbitals Fe's Mössbauer splittings were mostly 1.6 to 3 times too large."}, "notes": ["The gradients are for atoms at rest. Vzz is the tensor's principal value of largest size. A coupling is the size of eQVzz/h, for the isotope's tabulated quadrupole moment Q (Stone, IAEA, INDC(NDS)-0833, 2021). A site's number counts its element's sites in the structure's order.", "The gradients are those of the magnetic state, whose order, uneven filling of the orbitals or slight distortion can give a site a gradient or an asymmetry that the structure's symmetry forbids. Where it makes a site's atoms differ, the largest is given. An NQR line leaves out the hyperfine field of that order, which would split it.", "Our tests had no ²H. Where water or a CH₃, NH₃ or NH₄ group turns, a measured coupling is an average, and can be far smaller.", "The remaining notes are on the crystal's structure and ground state.", "r²SCAN+U can choose the wrong magnetic order, or give one to a crystal that really has none."], "caution": "Some of these results are doubtful; see the notes after them.", "structure": {"cell": {"a": 4.878, "b": 7.56, "c": 8.187, "alpha": 90.83, "beta": 91.06, "gamma": 103.16}, "sites": [["Li", "1a", 0, 0, 0], ["Li", "1a", 0.215, 0.3095, 0.7447], ["Li", "1a", 0.498, 0.4662, 0.2203], ["Li", "1a", 0.7403, 0.8342, 0.5241], ["V", "1a", 0.1117, 0.1522, 0.371], ["V", "1a", 0.6183, 0.6503, 0.8734], ["H", "1a", 0.0677, 0.6398, 0.4587], ["H", "1a", 0.1607, 0.6488, 0.227], ["H", "1a", 0.578, 0.1359, 0.8584], ["P", "1a", 0.2446, 0.9122, 0.7194], ["P", "1a", 0.49, 0.8957, 0.2055], ["P", "1a", 0.7332, 0.4092, 0.5364], ["P", "1a", 0.989, 0.3856, 0.021], ["O", "1a", 0.0984, 0.3448, 0.1901], ["O", "1a", 0.1334, 0.9612, 0.5554], ["O", "1a", 0.2354, 0.4931, 0.922], ["O", "1a", 0.2605, 1.0003, 0.1858], ["O", "1a", 0.3429, 0.6984, 0.2797], ["O", "1a", 0.3728, 0.0974, 0.8135], ["O", "1a", 0.468, 0.8008, 0.6971], ["O", "1a", 0.5093, 0.3224, 0.4111], ["O", "1a", 0.6097, 0.4503, 0.6974], ["O", "1a", 0.6146, 0.8541, 0.0448], ["O", "1a", 0.7123, 0.9742, 0.3342], ["O", "1a", 0.7744, 0.5064, 0.0477], ["O", "1a", 0.8635, 0.6064, 0.4593], ["O", "1a", 0.8653, 0.2093, 0.9255], ["O", "1a", 0.9701, 0.3102, 0.5539], ["O", "1a", 1.0048, 0.8149, 0.8254]], "relaxed_in": "r²SCAN+U (U = 1 eV on V)", "starting_structure": "a calculated one from the Materials Project"}, "values": {"sites": {"Li1": {"Vzz_1e21_V_per_m2": -0.12, "asymmetry": 0.9, "isotope": "7Li", "quadrupole_coupling_size_MHz": 0.121, "highest_NQR_line_MHz": 0.068}, "Li2": {"Vzz_1e21_V_per_m2": -0.1, "asymmetry": 0.44, "isotope": "7Li", "quadrupole_coupling_size_MHz": 0.095, "highest_NQR_line_MHz": 0.049}, "Li3": {"Vzz_1e21_V_per_m2": -0.17, "asymmetry": 0.6, "isotope": "7Li", "quadrupole_coupling_size_MHz": 0.162, "highest_NQR_line_MHz": 0.086}, "Li4": {"Vzz_1e21_V_per_m2": -0.13, "asymmetry": 0.73, "isotope": "7Li", "quadrupole_coupling_size_MHz": 0.124, "highest_NQR_line_MHz": 0.067}, "V1": {"Vzz_1e21_V_per_m2": -1.95, "asymmetry": 0.64, "Vzz_axis": "at 33° to its shortest bond (to O)", "isotope": "51V", "quadrupole_coupling_size_MHz": 2.45, "highest_NQR_line_MHz": 0.503}, "V2": {"Vzz_1e21_V_per_m2": -5.25, "asymmetry": 0.36, "Vzz_axis": "at 62° to its shortest bond (to O)", "isotope": "51V", "quadrupole_coupling_size_MHz": 6.6, "highest_NQR_line_MHz": 1.4}, "H1": {"Vzz_1e21_V_per_m2": 3.91, "asymmetry": 0.07, "isotope": "2H", "quadrupole_coupling_size_MHz": 0.27, "highest_NQR_line_MHz": 0.207}, "H2": {"Vzz_1e21_V_per_m2": 3.89, "asymmetry": 0.07, "isotope": "2H", "quadrupole_coupling_size_MHz": 0.269, "highest_NQR_line_MHz": 0.206}, "H3": {"Vzz_1e21_V_per_m2": 1.84, "asymmetry": 0.15, "isotope": "2H", "quadrupole_coupling_size_MHz": 0.127, "highest_NQR_line_MHz": 0.1}, "P1": {"Vzz_1e21_V_per_m2": 2.66, "asymmetry": 0.33}, "P2": {"Vzz_1e21_V_per_m2": 5.51, "asymmetry": 0.14}, "P3": {"Vzz_1e21_V_per_m2": 5.2, "asymmetry": 0.14}, "P4": {"Vzz_1e21_V_per_m2": -1.12, "asymmetry": 0.89}, "O1": {"Vzz_1e21_V_per_m2": 9.13, "asymmetry": 0.12, "isotope": "17O", "quadrupole_coupling_size_MHz": 5.65, "highest_NQR_line_MHz": 1.69}, "O2": {"Vzz_1e21_V_per_m2": 9.36, "asymmetry": 0.06, "isotope": "17O", "quadrupole_coupling_size_MHz": 5.79, "highest_NQR_line_MHz": 1.74}, "O3": {"Vzz_1e21_V_per_m2": 9.76, "asymmetry": 0.18, "isotope": "17O", "quadrupole_coupling_size_MHz": 6.04, "highest_NQR_line_MHz": 1.8}, "O4": {"Vzz_1e21_V_per_m2": 8.73, "asymmetry": 0.19, "isotope": "17O", "quadrupole_coupling_size_MHz": 5.41, "highest_NQR_line_MHz": 1.61}, "O5": {"Vzz_1e21_V_per_m2": 12.4, "asymmetry": 0.95, "isotope": "17O", "quadrupole_coupling_size_MHz": 7.71, "highest_NQR_line_MHz": 2.06}, "O6": {"Vzz_1e21_V_per_m2": 11.6, "asymmetry": 0.69, "isotope": "17O", "quadrupole_coupling_size_MHz": 7.17, "highest_NQR_line_MHz": 2.0}, "O7": {"Vzz_1e21_V_per_m2": 8.64, "asymmetry": 0.22, "isotope": "17O", "quadrupole_coupling_size_MHz": 5.35, "highest_NQR_line_MHz": 1.59}, "O8": {"Vzz_1e21_V_per_m2": 9.19, "asymmetry": 0.29, "isotope": "17O", "quadrupole_coupling_size_MHz": 5.69, "highest_NQR_line_MHz": 1.68}, "O9": {"Vzz_1e21_V_per_m2": 9.48, "asymmetry": 0.22, "isotope": "17O", "quadrupole_coupling_size_MHz": 5.87, "highest_NQR_line_MHz": 1.74}, "O10": {"Vzz_1e21_V_per_m2": 9.53, "asymmetry": 0.25, "isotope": "17O", "quadrupole_coupling_size_MHz": 5.9, "highest_NQR_line_MHz": 1.75}, "O11": {"Vzz_1e21_V_per_m2": 9.17, "asymmetry": 0.37, "isotope": "17O", "quadrupole_coupling_size_MHz": 5.68, "highest_NQR_line_MHz": 1.66}, "O12": {"Vzz_1e21_V_per_m2": 8.5, "asymmetry": 0.21, "isotope": "17O", "quadrupole_coupling_size_MHz": 5.26, "highest_NQR_line_MHz": 1.56}, "O13": {"Vzz_1e21_V_per_m2": 12.7, "asymmetry": 0.88, "isotope": "17O", "quadrupole_coupling_size_MHz": 7.85, "highest_NQR_line_MHz": 2.11}, "O14": {"Vzz_1e21_V_per_m2": 8.79, "asymmetry": 0.28, "isotope": "17O", "quadrupole_coupling_size_MHz": 5.44, "highest_NQR_line_MHz": 1.61}, "O15": {"Vzz_1e21_V_per_m2": 8.72, "asymmetry": 0.16, "isotope": "17O", "quadrupole_coupling_size_MHz": 5.4, "highest_NQR_line_MHz": 1.61}, "O16": {"Vzz_1e21_V_per_m2": 9.69, "asymmetry": 0.18, "isotope": "17O", "quadrupole_coupling_size_MHz": 6.0, "highest_NQR_line_MHz": 1.79}}}, "ground_state": {"method": "r²SCAN+U", "program": "dft", "energy_above_hull_meV_per_atom": 23, "magnetic_order": "ferromagnetic", "kind_of_order_is_decided_in_this_method": false}, "notes_on_the_results": {"notes": ["By Löwdin's projections, V1's d orbitals hold 3.38 electrons, and dxy + dx²−y² − (dxz + dyz)/2 − dz² is −0.19, with z along the axis of Vzz; V2's d orbitals hold 3.24 electrons, and dxy + dx²−y² − (dxz + dyz)/2 − dz² is −0.45, with z along the axis of Vzz. These counts move charge from anions to cations, so they compare only between sites with like neighbours, and to about 0.03 electron. A positive imbalance makes Vzz more positive, but uneven p orbitals, which aren't counted, often outweigh it.", "At Li1, Li2, Li3, Li4, H1, H2, H3, P1, P2, P3, P4, O1, O2, O3, O4, O5, O6, O7, O8, O9, O10, O11, O12, O13, O14, O15 and O16, a coarser mesh of k-points may change the gradient by up to a quarter, or by 0.04 × 10²¹ V/m² where it is small.", "Where the asymmetry is near 1, Vzz's sign and axis say little.", "The remaining notes are on the crystal's structure and ground state.", "The magnetic order is undecided, since the lowest states are too close to rank with confidence.", "The electrons with a U may settle in several states, and this is the lowest that a search found in this cell.", "The ground state's Fermi level lies about 0.1 eV above a gap of about 0.4 eV, with 1 electron between them for every 29 atoms, and about 0.1 eV below a gap of about 2.4 eV, with 1 hole between them for every 29 atoms. A functional without exact exchange, or a high symmetry, can spread out a carrier that the real crystal traps.", "The crystal comes out as a metal with its U, which suits insulators: a U favours moments, and an order of charges or orbitals that would open a gap can be missed."]}, "run_times": {"this_property": ["r²SCAN+U single point with electric field gradients, 2 runs (29 atoms, spin-polarised): 3.1 min (200 k-points) and 4.9 min (352 k-points) on 16 vCPUs.", "r²SCAN+U single point (29 atoms, 320 k-points, spin-polarised): 8.7 min on 16 vCPUs (Intel Xeon).", "Together these used 4.5 vCPU-hours."]}}